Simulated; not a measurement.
{"material": "amorphous Si₃₄N₂₈C₂₀H₁₈ at 2.262 g/cm³", "family": "covalent amorphous films", "design": {"base": "Si", "second": "H", "second_percent": 18, "third": "N", "third_percent": 28, "fourth": "C", "fourth_percent": 20, "packing": 83}, "nominal_atomic_percent": {"C": 20.0, "H": 18.0, "N": 28.0, "Si": 34.0}, "method": "One cell of this glass, which learned potentials quenched from the melt and DFT then relaxed. One cell's values scatter about the glass's. Springs hindered gas molecules from forming while it was hot, and where there is Si they also hinder any O from bonding to C or H. The density is an input. So fast a quench leaves far more dangling bonds than a real film has, and the composition may really crystallise or unmix. VASP then calculated the cells in r²SCAN+rVV10 at one k-point, without spin. A cell counts as relaxed if no force is over 0.15 eV/Å. A learned potential proposes how the ions follow a strain or a field, and directions in which it slides are pinned. That can leave one cell's modulus a fifth too high. The moduli are Voigt's averages, an upper bound. Neighbours are counted within 0.4 Å of the sum of their covalent radii but not across four-membered rings, and their means are over the atoms other than hydrogen. The mean bond length averages each kind of bond's median, and leaves out bonds to hydrogen. The formation energy is from the elements' crystals and molecules, whose runs had their own cutoff and k-meshes, with no correction. The electrons' responses are plain r²SCAN's. The spectrum is of independent electrons on a finer mesh, with the empty bands raised by HSE06's shift. The index is at 633 nm, from ε∞ in a finite field, with that spectrum's dispersion. A defect's absorption can pull a cell's index below √ε∞.", "check_against_measurements": {"summary": "Against measurements on deposited films, at their measured densities, this method's mean error, and its root-mean-square error in a change, were: Young's modulus 15% high and 31% (9 cases, and 4 with no value); index 31% high and 76% (10 cases, and 7 with no value); dielectric constant κ 4% low and 23% (13 cases, and 1 with no value). Over amorphous materials of all sorts, they were 1% high and 2% for 50 bond lengths, and 1% high and 13% for 53 coordination numbers. The index did no better than predicting no change. No formation energy or thermal conductivity was compared.", "properties": {"Young's modulus": {"bar": "missed, with an error in a change of 31%, against a bar of 22% and 143% for predicting no change", "least_change_taken_as_resolved": "37%"}, "dielectric constant κ": {"bar": "missed, with an error in a change of 23%, against a bar of 15% and 40% for predicting no change", "least_change_taken_as_resolved": "27%"}, "mean bond length": {"bar": "missed, with an error in a change of 2.7% among films, against a bar of 2% and 22% for predicting no change", "least_change_taken_as_resolved": "4%"}, "mean coordination number": {"bar": "missed, with an error in a change of 13% (15% among films), against a bar of 10% and 69% for predicting no change", "least_change_taken_as_resolved": "17%"}}, "failed": {"refractive index": "an error in a change of 76%, against a bar of 3.5% and 18% for predicting no change"}}, "atoms_in_the_cell": {"C": 23, "H": 21, "N": 31, "Si": 38}, "density_g_per_cm3": 2.262, "youngs_modulus_gpa": 170.399, "mean_coordination": 3.641, "mean_bond_length_angstrom": 1.814, "formation_energy_ev_per_atom": -0.434, "pressure_gpa": -6.319, "bulk_modulus_gpa": 92.208, "shear_modulus_gpa": 71.476, "failures": [], "structure_from_the_learned_potential": {"cubic_cell_side_angstrom": 10.971, "positions_angstrom": {"C": [[3.07, 10.83, 3.63], [5.661, 3.706, 5.125], [8.447, 7.513, 6.135], [1.843, 7.193, 2.469], [7.352, 2.129, 2.828], [6.341, 9.564, 0.41], [2.083, 1.426, 1.186], [9.849, 6.921, 6.496], [8.814, 5.281, 4.55], [9.273, 6.93, 9.45], [1.345, 6.106, 5.065], [3.232, 9.512, 0.51], [0.709, 1.017, 6.81], [6.522, 7.549, 3.769], [3.94, 5.35, 8.386], [9.876, 7.965, 3.673], [5.434, 2.733, 8.265], [0.119, 9.096, 8.252], [8.967, 4.511, 3.465], [1.533, 2.68, 3.978], [7.87, 4.939, 7.437], [0.855, 9.234, 5.255], [10.889, 3.859, 6.666]], "H": [[4.13, 10.578, 3.444], [1.929, 3.682, 4.207], [8.81, 5.048, 2.538], [7.163, 9.824, 10.705], [2.489, 7.976, 2.05], [2.463, 9.646, 10.696], [8.537, 1.586, 8.851], [0.302, 9.841, 4.535], [10.965, 9.608, 9.206], [9.085, 1.337, 5.048], [8.356, 8.577, 6.377], [0.865, 5.408, 4.361], [9.65, 9.015, 3.914], [6.621, 8.34, 3.014], [6.289, 9.623, 6.694], [10.876, 10.387, 1.697], [7.241, 1.883, 1.761], [6.671, 3.898, 5.506], [6.573, 10.034, 1.373], [8.85, 7.95, 9.5], [7.205, 1.165, 3.334]], "N": [[4.685, 10.523, 8.912], [3.554, 4.738, 6.912], [0.647, 9.744, 1.969], [5.383, 9.285, 6.397], [6.628, 7.13, 8.383], [8.999, 4.705, 0.427], [10.264, 2.5, 1.766], [0.254, 1.491, 8.128], [3.588, 1.892, 5.769], [0.878, 4.396, 1.279], [2.853, 1.696, 8.506], [6.698, 4.604, 9.925], [2.866, 10.297, 6.698], [2.326, 6.677, 10.69], [4.082, 5.699, 3.897], [1.571, 1.07, 10.866], [5.547, 6.546, 6.051], [6.216, 4.719, 2.179], [4.34, 2.418, 2.763], [3.573, 8.178, 4.744], [4.702, 1.089, 10.881], [4.821, 7.285, 1.667], [7.511, 6.696, 0.633], [9.771, 1.874, 4.531], [4.026, 3.629, 0.007], [0.056, 3.248, 9.843], [1.134, 6.23, 8.065], [10.678, 6.965, 1.015], [8.594, 2.522, 8.461], [4.955, 7.356, 10.265], [3.565, 7.933, 8.152]], "Si": [[8.32, 7.097, 4.313], [10.311, 2.929, 8.303], [10.429, 3.698, 0.45], [4.671, 5.246, 5.452], [5.419, 6.22, 2.827], [9.16, 2.694, 3.118], [7.718, 5.963, 9.037], [9.418, 5.052, 6.306], [10.639, 7.333, 8.141], [4.622, 3.004, 6.556], [4.114, 9.491, 7.643], [7.188, 3.489, 8.423], [2.582, 1.05, 6.929], [1.415, 5.176, 6.71], [9.267, 6.449, 0.232], [5.835, 3.24, 3.2], [2.229, 10.573, 1.851], [3.861, 2.236, 0.959], [1.017, 2.754, 2.13], [6.11, 7.72, 0.508], [1.265, 6.076, 1.026], [0.165, 8.082, 2.28], [4.735, 10.33, 10.709], [4.442, 1.303, 9.162], [2.554, 6.602, 8.931], [2.734, 6.801, 4.03], [7.055, 6.521, 6.835], [0.224, 2.308, 5.413], [2.653, 9.625, 5.012], [0.053, 7.53, 5.16], [4.726, 4.097, 9.573], [7.229, 4.948, 0.7], [1.305, 1.874, 9.477], [4.948, 6.975, 8.617], [3.201, 1.722, 3.992], [0.706, 10.054, 6.904], [5.265, 8.045, 5.185], [3.639, 7.634, 0.405]]}}, "structure_relaxed_by_dft": {"cubic_cell_side_angstrom": 10.971, "positions_angstrom": {"C": [[3.062, 10.829, 3.63], [5.668, 3.711, 5.133], [8.442, 7.526, 6.129], [1.857, 7.183, 2.461], [7.359, 2.145, 2.835], [6.361, 9.561, 0.375], [2.091, 1.429, 1.196], [9.84, 6.918, 6.499], [8.805, 5.273, 4.546], [9.28, 6.911, 9.458], [1.341, 6.093, 5.066], [3.241, 9.515, 0.519], [0.714, 1.014, 6.8], [6.515, 7.556, 3.768], [3.928, 5.343, 8.374], [9.881, 7.96, 3.665], [5.427, 2.752, 8.256], [0.121, 9.089, 8.28], [9.007, 4.518, 3.454], [1.529, 2.69, 3.994], [7.864, 4.944, 7.441], [0.853, 9.224, 5.278], [10.889, 3.858, 6.659]], "H": [[4.132, 10.586, 3.468], [1.93, 3.694, 4.22], [8.869, 5.053, 2.52], [7.162, 9.808, 10.635], [2.496, 7.99, 2.071], [2.471, 9.672, 10.705], [8.521, 1.57, 8.813], [0.296, 9.849, 4.572], [10.969, 9.59, 9.244], [9.088, 1.326, 5.047], [8.345, 8.589, 6.391], [0.854, 5.408, 4.348], [9.668, 9.012, 3.918], [6.615, 8.341, 3.006], [6.291, 9.648, 6.664], [10.896, 10.389, 1.702], [7.227, 1.908, 1.763], [6.68, 3.905, 5.513], [6.625, 10.04, 1.328], [8.844, 7.929, 9.512], [7.218, 1.174, 3.337]], "N": [[4.678, 10.533, 8.913], [3.54, 4.738, 6.906], [0.667, 9.741, 1.971], [5.384, 9.288, 6.391], [6.624, 7.128, 8.399], [8.987, 4.697, 0.424], [10.272, 2.493, 1.762], [0.242, 1.481, 8.134], [3.601, 1.881, 5.758], [0.885, 4.381, 1.268], [2.856, 1.708, 8.497], [6.69, 4.607, 9.931], [2.854, 10.294, 6.705], [2.32, 6.687, 10.682], [4.077, 5.698, 3.893], [1.507, 1.102, 10.889], [5.552, 6.546, 6.05], [6.207, 4.72, 2.179], [4.342, 2.418, 2.767], [3.562, 8.165, 4.767], [4.71, 1.1, 10.874], [4.819, 7.292, 1.664], [7.518, 6.696, 0.65], [9.771, 1.872, 4.533], [4.033, 3.628, 0.01], [0.029, 3.276, 9.82], [1.13, 6.232, 8.046], [10.677, 6.946, 1.04], [8.579, 2.512, 8.428], [4.951, 7.331, 10.273], [3.576, 7.94, 8.15]], "Si": [[8.317, 7.105, 4.307], [10.3, 2.925, 8.287], [10.425, 3.684, 0.442], [4.668, 5.246, 5.451], [5.412, 6.223, 2.824], [9.172, 2.693, 3.114], [7.712, 5.954, 9.049], [9.413, 5.047, 6.303], [10.628, 7.331, 8.146], [4.619, 3.004, 6.559], [4.117, 9.501, 7.64], [7.176, 3.486, 8.404], [2.585, 1.067, 6.925], [1.4, 5.156, 6.706], [9.27, 6.444, 0.245], [5.839, 3.245, 3.218], [2.247, 10.584, 1.856], [3.857, 2.236, 0.969], [1.026, 2.746, 2.141], [6.117, 7.721, 0.501], [1.271, 6.061, 1.022], [0.18, 8.082, 2.28], [4.744, 10.34, 10.704], [4.443, 1.322, 9.155], [2.541, 6.613, 8.919], [2.725, 6.789, 4.035], [7.057, 6.532, 6.846], [0.223, 2.323, 5.42], [2.646, 9.621, 5.008], [0.054, 7.522, 5.163], [4.722, 4.094, 9.567], [7.229, 4.948, 0.703], [1.293, 1.871, 9.49], [4.947, 6.967, 8.623], [3.199, 1.728, 3.991], [0.743, 10.046, 6.938], [5.262, 8.041, 5.179], [3.627, 7.64, 0.407]]}}, "run_times": ["melt and quenches on learned NEPs in LAMMPS, and an anneal on PET-MAD-S 1.6, 6 runs (112 to 116 atoms): 5,391 to 7,233 s each on 4 vCPUs (AMD EPYC).", "r²SCAN+rVV10 relaxation in VASP, 6 runs (112 to 116 atoms): 354 to 1,349 s each on 16 vCPUs (AMD EPYC, Intel Xeon).", "r²SCAN response to a field in VASP, 3 runs (114 to 116 atoms): 943 to 1,948 s each on 16 vCPUs (AMD EPYC, Intel Xeon).", "r²SCAN response to a field in VASP (again, by damped steps, as the Born charges had missed their sum rule), 3 runs (114 to 116 atoms): 2,232 to 2,338 s each on 16 vCPUs (AMD EPYC, Intel Xeon).", "r²SCAN+rVV10 force constants in VASP, 3 runs (114 to 116 atoms): 457 to 836 s each on 16 vCPUs (AMD EPYC, Intel Xeon).", "r²SCAN+rVV10 elastic constants in VASP, 6 runs (112 to 116 atoms): 798 to 1,083 s each on 16 vCPUs (AMD EPYC, Intel Xeon).", "HSE06 levels in VASP, 4 runs (112 to 116 atoms): 91 to 680 s each on 16 vCPUs (AMD EPYC, Intel Xeon).", "r²SCAN optical spectrum in VASP, 4 runs (112 to 116 atoms): 309 to 811 s each on 16 vCPUs (AMD EPYC).", "r²SCAN response to a field in VASP, with no result: 99 s on 16 vCPUs (AMD EPYC)."]}